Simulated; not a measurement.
{"formula": "PrRu2Al10", "space_group": "Cmcm", "property": "Mössbauer parameters", "of": {"nucleus": "99Ru"}, "method": {"name": "r²SCAN", "program": "our DFT code", "known_error": "In our tests its isomer shifts missed 11 measured ones by 0.06 mm/s on average, of a range of 1.9."}, "notes": ["The parameters are for atoms at rest. Velocities are for the γ ray of 89.4 keV. The coupling is eQVzz, for the excited level's tabulated quadrupole moment Q of +231 mb (Stone, IAEA, INDC(NDS)-0833, 2021).", "The isomer shift is against Ru metal, from the density at the nucleus by a straight line that is fitted to the measured shifts of 11 sites. Four of those are complex ions, which we calculated in salts of our own choice. We haven't compared this nucleus's calculated couplings with measured ones. Any hyperfine field from the 4f moments of Pr is left out.", "The remaining notes are on the crystal's structure and ground state.", "Pr is calculated as trivalent, with its 4f electrons held in the core, so their moment and levels are left out. Its PAW file is pslibrary's, regenerated with an added f projector that was set by agreement with VASP."], "values": {"sites": {"Ru": {"isomer_shift_mm_per_s": -0.35, "quadrupole_coupling_mm_per_s": 0.18, "Vzz_1e21_V_per_m2": 2.32, "asymmetry": 0.24, "Vzz_axis": "at 28° to its shortest bond (to Al)"}}}, "structure": {"cell": {"a": 9.085, "b": 10.265, "c": 9.149}, "sites": [["Pr", "4c", 0, 0.1231, 0.25], ["Ru", "8d", 0.25, 0.25, 0], ["Al", "8e", 0.2287, 0, 0], ["Al", "8f", 0, 0.1624, 0.6014], ["Al", "8f", 0, 0.3779, 0.0515], ["Al", "8g", 0.1484, 0.6304, 0.25], ["Al", "8g", 0.2274, 0.3645, 0.25]], "relaxed_in": "r²SCAN", "starting_structure": "a calculated one from the Materials Project"}, "ground_state": {"method": "r²SCAN", "program": "our DFT code", "energy_above_hull_meV_per_atom": 0, "magnetic_order_without_4f_moments": "none"}, "notes_on_the_results": {"notes": ["By Löwdin's projections, Ru's d orbitals hold 7.68 electrons, and dxy + dx²−y² − (dxz + dyz)/2 − dz² is +0.02, with z along the axis of Vzz. These counts move charge from anions to cations, so they compare only between sites with like neighbours, and to about 0.03 electron. A positive imbalance makes Vzz more positive, but uneven p orbitals, which aren't counted, often outweigh it."]}, "run_times": {"this_property": ["Our DFT code, r²SCAN single point with electric field gradients, 2 runs (26 atoms): 12 s (128 k-points) and 14 s (256 k-points) on 16 vCPUs (AMD EPYC).", "Our DFT code, r²SCAN single point (26 atoms, 240 k-points): 22 s on 16 vCPUs (AMD EPYC).", "Together these used 13 vCPU-minutes."]}}